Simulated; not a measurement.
{"formula": "Y3Pd2Zn9", "space_group": "Immm", "property": "Bader charges", "method": {"name": "r²SCAN, with Bader's analysis of the density", "program": "our DFT code", "known_error": "In our tests on over 100 crystals, our DFT code's and VASP's mean charges of an element differed by 0.01 e in the median, and by about 0.3 e at most, in perchlorates, where our DFT code's match a calculation with all the electrons."}, "notes": ["Sites are numbered by element in the order of the structure's list, and are given only where an element's atoms differ by 0.05 e or more.", "A Bader charge is not an oxidation state: in a salt it's usually smaller, and in an alloy it also counts how the atoms share the space.", "Our own script averages the atoms' charges, and gives any maximum of the density on a bond between two like atoms of a non-metal or metalloid to those atoms.", "Electrons between the atoms, as in an electride, count as an atom's unless the density has a maximum there."], "values": {"mean_charges_e": {"Y": 1.67, "Pd": -0.91, "Zn": -0.35}, "charges_of_unlike_sites_e": {"Zn1": -0.02, "Zn2": -0.35, "Zn3": -0.44}, "mean_basin_volumes_Å3": {"Y": 15.9, "Pd": 21.0, "Zn": 17.1}}, "structure": {"cell": {"a": 4.284, "b": 8.79, "c": 12.952}, "sites": [["Y", "2a", 0, 0, 0], ["Y", "4i", 0, 0, 0.3034], ["Pd", "4h", 0, 0.1945, 0.5], ["Zn", "2d", 0.5, 0, 0.5], ["Zn", "8l", 0, 0.2811, 0.1305], ["Zn", "8l", 0, 0.3582, 0.3331]], "relaxed_in": "r²SCAN", "starting_structure": "a calculated one from the Alexandria database"}, "ground_state": {"method": "r²SCAN", "program": "our DFT code", "energy_above_hull_meV_per_atom": 12, "magnetic_order": "none"}, "run_times": {"this_property": ["Our DFT code, r²SCAN single point with Bader charges (14 atoms, 400 k-points): 17 s on 16 vCPUs (AMD EPYC)."]}}